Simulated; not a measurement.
{"defect": "a dangling bond on O, backed by two Hf", "passivant": "H", "place": "1.2 Å into the amorphous HfO₂ from interface 1, monolayer MoS₂ under amorphous HfO₂", "stack": "amorphous HfO₂ on monolayer MoS₂", "series": ["one dangling bond's passivants (at H193, a dangling bond on O, backed by two Hf) in a stack of amorphous HfO₂ on monolayer MoS₂, by the passivant", "H on the dangling bonds in a stack of amorphous HfO₂ on monolayer MoS₂", "H, at the dangling bond that H193 leaves in a stack of amorphous HfO₂ on monolayer MoS₂, and in stacks of the same bonding, by the sheet's metal"], "model": "The clean cell has 198 atoms and is 12.7 × 11.0 Å in the plane. It repeats 6 Å of monolayer MoS₂ and 13 Å of amorphous HfO₂, with no vacuum. The periodic stack alternates unstrained monolayer MoS₂ with amorphous HfO₂, whose outermost O atoms are 11 Å apart, across van der Waals gaps. One S atom has a weak bond of 2.9 Å to an exposed Hf. The oxide's faces have 2.9 hydroxyl groups per nm². The oxide was melted and quenched alone, between flat walls, on the learned potential NEP89, and then annealed on the learned potential PET-MAD, while a restraint kept the film from polarising along the normal. This one was chosen from 8 that r²SCAN+rVV10 relaxed, by their energies, gaps, built-in fields and odd coordinations. r²SCAN+rVV10 aged it by keeping whichever of 252 local disturbances lowered it without ordering the glass further, and relaxed its atoms and its period. It is one model of many possible local structures.", "method": "Plane-wave PAW DFT in our DFT code, with waves that fade out about a cutoff of 510 eV and end at 561, the one k-point (¼, ¼, ¼) and 0.01 eV of Gaussian smearing. The meta-GGA r²SCAN and the screened hybrid HSE06 each relaxed all the atoms, at a fixed lattice. In this stack r²SCAN has rVV10 and HSE06 has D3(BJ), and the others have no dispersion. In the model that corrects for periodic images, the sheet has its bulk crystal's permittivities over one layer's spacing, and a further 0.6 Å of vacuum, with smoothed edges, parts it from the insulator on each side. That width was fitted to the far atoms' potentials in 58 charged states of such stacks with glasses, and in five with h-BN. The learned potential PET-MAD, which knows no charge, relaxed 9 starts of the bare defect and 13 with the passivant, and proposed their forms. Rough neutral single points, and then the relaxed states' orbitals, suggested which charges could be stable with the Fermi level between about -0.8 and 3.7 eV on HSE06's scale below. No charge past ±4 was tried, nor past ±2 in a cell that differs from the clean one only by an O atom or an added H. r²SCAN relaxed the likeliest forms, and any that were built by rule, with the charge +1, 0 or −1 when bare and 0 with the passivant. In each charge that the passivated one held, it also relaxed any new form among the lowest two that another learned potential found from those forms and 32 or more distortions. HSE06 relaxed the lowest of them, and further starts. Each charge's lowest state was then solved again with a free spin and a search for lower electronic states. A charge counts only if it stays at the defect, and its periodic images are removed by this study's own solution of Komsa and Pasquarello's model for layered dielectrics. The single points are only of the charges that HSE06 holds. So small a cell can't show a shallow level. A layer's band edges are calculated apart, in the same functional on a k-mesh, and lined up by the potential at its inner atoms. They are the bulk material's, and lack a thin layer's confinement, though a monolayer's are those of the lone sheet. A crystal's have r²SCAN's shift from spin–orbit coupling, which nothing else has, and a glass's lie in the tails of its bands. No energy has vibrations or temperature.", "known_errors": "Against 10 measured activation energies of H₂'s reaction with dangling bonds and of the H's loss, with zero-point terms, HSE06 was 0.35 eV off on average (16% of their size). That missed our marks, but beat predicting no change between like cases. The others' mean misses were: HISS 0.36 eV (17%), r²SCAN 0.39 eV (18%). At the Si and Ge of a channel, its barriers counted from H₂ in the gas were on average 0.33 eV too low (21%), and its energies to free an H atom 0.48 eV too high (18%). Some of the measured barriers count from H₂ dissolved in the oxide, which could move that first error by 0.1 eV (6%) either way. Those are all in Si, SiGe, SiC or SiO₂, and no other material's, passivant's or step's energy was checked. r²SCAN's anharmonic X–H stretches were on average 2.6% from 12 measured ones, some of them on free surfaces. That failed our check, as it did no better between like cases than predicting no change. Against 10 measured levels of dangling bonds at Si and SiC under SiO₂, HSE06 was 0.58 eV off on average (28% of the gap). That failed our check, as it did no better between like cases than predicting no change. On Si its +1/0 levels were on average 0.31 eV too low (28%), and its 0/−1 levels 0.13 eV too high (12%). On SiC those of a C adatom over a second-layer C, which may not be the measured centre, were 2.01 eV too high (62%). Against 46 measured levels of main-group defects in bulk crystals, placed in the middle of such stacks' channels, HSE06 gave a value for 43, and was 0.13 eV off on average (7% of the gap). That missed our marks, but beat predicting no change between like cases. Against 24 measured levels of transition metals placed likewise, HSE06 was 0.18 eV off on average (13% of the gap). That passed our check. Against 9 measured levels in insulators, which are less surely assigned, HSE06 gave a value for 7, and was 0.54 eV off on average (8% of the insulator's calculated gap), mostly too low. That missed our marks, but beat predicting no change between like cases. Against 36 measured valence offsets at insulators, HSE06 was 0.73 eV off on average (36% of their size), mostly too low. That missed our marks, but beat predicting no change between like cases. HSE06's isotropic hyperfine couplings were a median of 22% from 9 measured ones. That missed our marks, but beat predicting no change between like cases. A 4×4 k-mesh moved r²SCAN's formation energies of seven defects by up to 0.03 eV (about 1%) in a stack on Si that is 12 Å wide, and a Si vacancy's by 0.18 eV (about 5%) in one of 11 Å. The search for forms had one round unless the method says two, and it can miss a lower one, above all in a glass. After one round, a harder search put some charge over 0.1 eV lower in r²SCAN in 18 of 70 random defects, by 0.55 eV on average (19% of those formation energies) and up to 1.3. After two, a third round did so in 8 of 50 others, by 0.47 eV on average (23% of those formation energies) and up to 1.0. A state with fewer than two unpaired electrons had our DFT code's light search for lower electronic states, and its standard one lowered none of 180 such states. In 139 defects, VASP's r²SCAN levels on the same structures differed by 0.02 eV on average (0.8% of the first layer's HSE06 gap). In 73 cases drawn at random, a wider search from another seed found a passivated form over 0.1 eV lower in r²SCAN for 21, by up to 3.44 eV (74% of its binding energy). In 69 cases, VASP's r²SCAN binding energy on the same structures differed by 0.03 eV on average (0.5%).", "notes": ["The passivated site is the clean stack's own, which was built round this H.", "In each charge the search preferred forms in which the passivant stays as a cap on that atom. One with other bonds can be lower.", "The lone interstitial: In HSE06's charge +1 it brings the new bond O119–H199.", "Bare: The defect may have further levels in its own layer's wider gap, since a charge whose orbital lies in the bands of monolayer MoS₂ can't be kept on it here.", "Bare: A level within about 1 eV of an edge of amorphous HfO₂ may be that of a carrier which the glass traps by itself, beside the defect.", "With the passivant: No other charge was run, as no form had an orbital at the defect that could take one in that range. This cell can't show a shallow level.", "With the passivant: The defect may have further levels in its own layer's wider gap, since a charge whose orbital lies in the bands of monolayer MoS₂ can't be kept on it here."], "conventions": "Edges, levels and orbitals count from each functional's own valence edge of monolayer MoS₂, where that layer comes nearest to the bare defect, though a lone interstitial inside that layer counts from the edge at its own place. A built-in field makes that edge vary with depth, which moves any energy that changes the charge. A binding energy is what it takes to remove the passivant, and a reaction energy is negative where passivation gives energy off. An energy at an edge or at mid-gap has the Fermi level there in monolayer MoS₂, and each defect in its lowest held charge. Atoms keep their numbers in the clean stack, added ones follow those, and z runs across the layers. Each near atom is at its periodic image nearest the defect, so a bond may cross the cell's edge. An IAO charge is an atom's charge in our DFT code's intrinsic atomic orbitals.", "band_edges_eV": {"HSE06": {"monolayer MoS₂": {"valence": 0.0, "conduction": 2.12}, "amorphous HfO₂": {"valence": -0.83, "conduction": 4.73}}, "HISS": {"monolayer MoS₂": {"valence": 0.0, "conduction": 2.14}, "amorphous HfO₂": {"valence": -1.26, "conduction": 5.1}}, "TASK": {"monolayer MoS₂": {"valence": 0.0, "conduction": 1.76}, "amorphous HfO₂": {"valence": -0.37, "conduction": 4.95}}, "r²SCAN": {"monolayer MoS₂": {"valence": 0.0, "conduction": 1.73}, "amorphous HfO₂": {"valence": -0.42, "conduction": 3.99}}}, "binding_energy_eV": {"against a free H atom": {"with both in charge 0": {"HSE06": 5.27, "HISS": 5.31}, "at the valence edge": {"HSE06": 4.76, "HISS": 4.71, "r²SCAN": 4.88}, "at mid-gap": {"HSE06": 4.27, "HISS": 4.43, "r²SCAN": 4.01}, "at the conduction edge": {"HSE06": 3.21, "HISS": 3.36, "r²SCAN": 3.15}}, "against interstitial H, as found at one place 5.4 Å into the amorphous HfO₂": {"at the valence edge, where HSE06 gives that the charge +1": {"HSE06": -0.19, "r²SCAN": 0.36}, "at mid-gap, where HSE06 gives that the charge +1": {"HSE06": 0.39, "r²SCAN": 0.36}, "at the conduction edge, where HSE06 gives that the charge +1": {"HSE06": 0.39, "r²SCAN": 0.36}}}, "reaction_energy_at_mid-gap_eV": {"exchanging atoms with H₂ molecules": {"HSE06": -2.01, "HISS": -2.17, "r²SCAN": -1.68}}, "effect on the gap of monolayer MoS₂": {"bare, it has a deep level in the gap; with the passivant, it is neutral across the gap": ["HSE06", "HISS"], "bare, it has the charge −1 across the gap, as a fixed charge or an ionised acceptor; with the passivant, it is neutral across the gap": ["r²SCAN"]}, "lowest_held_charges_as_the_Fermi_level_rises_through_that_gap": {"bare": {"HSE06": ["+1", "−1"], "HISS": ["+1", "−1"], "TASK": ["−1"], "r²SCAN": ["−1"]}, "passivated": {"HSE06": ["0"], "HISS": ["0"], "r²SCAN": ["0"]}}, "charge_transition_levels_eV": {"bare": {"+1/0, which are never the lowest together in HSE06": {"HSE06": 0.52, "HISS": 0.6, "TASK": -0.07}, "+1/−1": {"HSE06": 0.29, "HISS": 0.39, "TASK": -0.17}, "0/−1, which are never the lowest together in HSE06": {"HSE06": 0.06, "HISS": 0.19, "TASK": -0.27}}, "passivated": "No deep level was found."}, "agreement_of_the_functionals": {"spread_of_the_binding_energy_at_mid-gap": "0.42 eV, or 10% of HSE06's binding energy", "all_give_the_reaction_with_the_elements_one_sign": true, "all_give_one_effect_on_the_gap": false}, "bare_at_mid-gap_in_HSE06": [{"charge": "−1", "net_spin_moment_mu_B": 0, "atoms": [{"atom": "O162", "bonds_angstrom": {"Hf74": 1.941, "Hf89": 1.993}, "bond_angles_degrees": [109.9], "iao_charge": -0.76, "iao_charge_in_the_clean_stack": -0.78}], "new_bonds_angstrom": {"Hf52–O143": 2.12, "Hf58–O159": 2.5}, "largest_move_of_a_host_atom_angstrom": {"within 5 Å": 0.47, "beyond": 0.39}, "included_correction_for_periodic_images_eV": 0.05}], "passivated_in_HSE06": [{"charge": "0", "net_spin_moment_mu_B": 0, "atoms": [{"atom": "O162", "bonds_angstrom": {"H193": 0.961, "Hf89": 2.121, "Hf74": 2.18}, "bond_angles_degrees": [107.7, 115.5, 119.8], "iao_charge": -0.78, "iao_charge_in_the_clean_stack": -0.78}, {"atom": "H193", "bonds_angstrom": {"O162": 0.961}, "iao_charge": 0.39, "iao_charge_in_the_clean_stack": 0.39}], "distances_across_the_defect_angstrom": {"O162–H193": 0.96}, "largest_move_of_a_host_atom_angstrom": {"within 5 Å": 0.02, "beyond": 0.02}, "included_correction_for_periodic_images_eV": 0.0, "near_atoms_angstrom": {"O162": [0.43, 0.04, 0.2], "H193": [-0.43, -0.04, -0.2], "Hf89": [0.94, 1.82, 1.25], "Hf74": [1.08, -1.65, 1.41], "S43": [-0.91, -0.61, -2.56], "O161": [-1.0, 1.36, 2.25], "O99": [-0.7, -2.46, 1.18], "O98": [2.26, 0.05, 1.9], "O127": [0.19, 3.19, 0.11], "S15": [0.69, 2.11, -2.56], "S13": [2.27, -0.61, -2.53], "O144": [0.5, -0.93, 3.3], "O167": [-2.61, -1.05, 2.29], "O139": [2.58, -2.71, 0.46], "O190": [2.88, 2.31, 0.8], "H192": [-2.67, 2.64, -0.48], "O148": [1.42, 2.24, 3.2], "S46": [-2.48, 2.11, -2.58], "O137": [-2.56, 3.31, 0.2]}}], "hydrogen's_vibrations_in_r²SCAN": {"charge": "0", "stretches_with_only_that_bond's_atoms_moving_per_cm": [{"bond": "O162–H193", "length_angstrom": 0.965, "with_H": {"harmonic": 3750, "anharmonic_fundamental": 3571}, "with_D": {"harmonic": 2730, "anharmonic_fundamental": 2634}}], "harmonic_modes_of_its_H_with_all_other_atoms_held_per_cm": [460, 796, 3645], "their_zero_point_energy_eV": {"H": 0.304, "D": 0.215}}, "run_times": ["r²SCAN relaxation in our DFT code, 41 runs (197 to 199 atoms): 98 to 1,050 s each on 16 vCPUs (AMD EPYC, Intel Xeon).", "search of the defect's forms with the learned potential PET-MAD, 4 runs (197 to 199 atoms): 99 to 496 s each on 16 vCPUs (AMD EPYC, Intel Xeon).", "r²SCAN single point with a search for lower states in our DFT code, 4 runs (197 to 199 atoms): 279 to 454 s each on 16 vCPUs (AMD EPYC).", "r²SCAN rough single points on the proposed forms in our DFT code, 9 runs (197 to 199 atoms): 56 to 209 s each on 16 vCPUs (AMD EPYC).", "HSE06 relaxation in our DFT code, 8 runs (198 to 199 atoms): 401 to 5,177 s each on 16 vCPUs (AMD EPYC, AMD EPYC 9755, Intel Xeon).", "HSE06 single point with a search for lower states in our DFT code, 3 runs (197 to 199 atoms): 52 to 58 s each on one H200.", "HSE06 relaxation in our DFT code (197 atoms): 26 s on one H200.", "HSE06 relaxation in our DFT code, 3 runs (197 to 198 atoms): 43 to 49 s each on one H100.", "HSE06 single point with a search for lower states in our DFT code, 3 runs (197 to 198 atoms): 56 to 60 s each on one H100.", "HISS single point with a search for lower states in our DFT code, 3 runs (197 atoms): 79 to 91 s each on one H200.", "HISS single point with a search for lower states in our DFT code, 2 runs (198 atoms): 92 to 103 s each on one H100.", "TASK single point with a search for lower states in our DFT code, 4 runs (197 to 198 atoms): 396 to 665 s each on 16 vCPUs (AMD EPYC).", "r²SCAN relaxation in our DFT code, 4 runs (198 atoms): 12 to 29 s each on one H100.", "relaxations with a learned potential, and not DFT, 7 runs (198 to 199 atoms): 6 to 17 s each on one shared H100.", "r²SCAN single point with a search for lower states in our DFT code, 2 runs (198 to 199 atoms): 25 to 37 s each on one H100.", "r²SCAN displacements of hydrogen in our DFT code (198 atoms): 920 s on 16 vCPUs (Intel Xeon 6975P-C).", "HSE06 single point with a search for lower states in our DFT code (199 atoms): 1,641 s on 32 vCPUs (AMD EPYC)."]}